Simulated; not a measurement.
{"formula": "BaP4Te2", "space_group": "Pnma", "property": "point defect", "of": {"defect": "S on P's site", "site": ["P", "4c", 0.0967, 0.25, 0.6659]}, "method": {"name": "HSE06 supercell at one k-point, with the atoms held where r²SCAN+rVV10 left them after a search in PBEsol, and corrected for its size", "program": "VASP 6.6.1, with our DFT code for the band gap and the permittivities, and pydefect 0.10.1 for the correction"}, "notes": ["Charges from +1 to −1 were calculated, in a supercell of 56 atoms whose images lie 9.6 Å apart. There, at one mean-value k-point, away from Γ, VASP relaxed 13 defect structures with PBEsol, and then, with r²SCAN+rVV10, the best at each charge that the defect held. A relaxation stops, often at its first step in the second functional, once it is predicted to gain under 4 meV more in the first or 8 meV in the second, and that gain is counted. One that runs out of steps may have up to 50 meV left. The size correction (after Kumagai and Oba) uses a static permittivity of 12.2 to 19.5 by axis. Of three sites it is on the one that is lowest at a charge of +1, by 0.48 and 0.55 eV in PBEsol. Its other charges were started only there, and on another site its levels may differ.", "Only the nearest neighbours are listed, so longer bonds may be left out.", "The remaining notes are on the crystal's structure and ground state.", "The gap in r²SCAN+rVV10 is typically 20 to 30% too narrow, by our tests."], "structure": {"cell": {"a": 16.564, "b": 6.498, "c": 7.095}, "sites": [["Ba", "4c", 0.1621, 0.25, 0.1003], ["P", "4c", 0.0967, 0.25, 0.6659], ["P", "4c", 0.3785, 0.25, 0.1206], ["P", "8d", 0.0651, 0.0063, 0.4619], ["Te", "4c", 0.2473, 0.25, 0.5952], ["Te", "4c", 0.4373, 0.25, 0.4404]], "relaxed_in": "r²SCAN+rVV10", "starting_structure": "a measured one from the Crystallography Open Database"}, "values": {"host_band_gap_eV": 1.7, "stable_charges": [1, -1], "transition_levels": [{"charges": "+1/-1", "above_valence_band_eV": 1.02, "below_conduction_band_eV": 0.69}]}, "ground_state": {"method": "r²SCAN+rVV10", "program": "our DFT code", "energy_above_hull_meV_per_atom": 0, "magnetic_order": "none"}, "notes_on_the_results": {"notes": ["VASP then ran HSE06 on three of the defect's structures and on the perfect cell, with the atoms held. Those are the states that were stable in r²SCAN or might become so, and the hybrid hasn't tested any other charge. The valence-band top is the perfect cell's highest level, moved by r²SCAN's step from its k-point to the true top, and the gap of 1.7 eV is HSE06's by our DFT code. These values leave out spin–orbit coupling, which narrows the ground state's gap by 0.04 eV.", "As the Fermi level rises through the gap, the defect's charge goes from +1 to −1. (+1/−1) lies 1.02 eV above the valence-band top and 0.69 eV below the conduction-band bottom. It takes more than one electron at once (negative U), and there the charge 0 lies 0.17 eV higher.", "Counting from the valence-band top, the study from r²SCAN+rVV10's energies, in the same gap, has (+1/−1) at 0.95 eV.", "At a charge of +1, it has 2 P at 2.16 Å, where P had 2 P at 2.21 Å and 1 Te at 2.54 Å (of which 1 Te is now 3.00 Å away). At a charge of −1, it has 1 P at 2.08 Å and 1 Te at 2.67 Å, where P had 2 P at 2.21 Å and 1 Te at 2.54 Å (of which 1 P is now 3.17 Å away), and lies 0.3 Å off the site, and one P atom has moved 0.7 Å away from the defect's site."], "on_the_method": {"known_error": "Twenty donors' levels were 0.13 eV from measured ones on average, but the eight deeper than 0.1 eV were 0.3 off and the worst 1.2."}}, "run_times": {"this_property": ["Our DFT code, r²SCAN single point (28 atoms, 18 k-points): 19 s on 4 vCPUs (AMD EPYC).", "Our DFT code, r²SCAN single point (28 atoms, 60 k-points): 16 s on 16 vCPUs (AMD EPYC).", "Our DFT code, r²SCAN single point with band energies, 3 runs (28 atoms, 18 k-points): from 12 s (bands at 11 k-points) to 20 s (bands at 37 k-points) on 16 vCPUs, summing to 47 s.", "Our DFT code, HSE06 single point with band energies (28 atoms, 18 k-points, bands at 3 k-points): 4.2 min on 32 vCPUs (Intel Xeon).", "Our DFT code, r²SCAN single point with band energies (28 atoms, 24 k-points, bands at 4 k-points): 15 s on 16 vCPUs (Intel Xeon).", "Our DFT code, r²SCAN DFPT Γ-point phonons, permittivity and Born charges with their ground state (28 atoms, 32 k-points, further k-points of its own for the field's response): 5.5 min on 16 vCPUs (Intel Xeon).", "pydefect, finite-size charge corrections, 14 runs: 2 to 4 s each on 4 vCPUs, summing to 34 s.", "Its runs, timed or not, include those on the perfect crystal, and the semilocal search for the defect's structures."]}}